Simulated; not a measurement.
{"formula": "Fr2TlInF6", "space_group": "Fm-3m", "property": "spin–orbit splittings at the band edges", "method": {"name": "r²SCAN with spin–orbit coupling", "program": "dft", "known_error": "In our tests on 11 semiconductors with no atom heavier than tellurium, r²SCAN's split-off energies were typically 5% under the measured ones (in Carrier and Wei, arXiv:cond-mat/0403409), while its gaps are usually too narrow, and its spin splittings have had only one test against measurement (Sakano et al., arXiv:1205.3005)."}, "notes": ["The bands, and so the gap, were made self-consistent with spin–orbit coupling, with no atom moved.", "The crystal has an inversion, which with time reversal keeps every level twofold, so no band's spins are split.", "The remaining notes are on the crystal's structure and ground state.", "Nearly all the compounds of Fr from which the hull is built are copies of like elements' compounds, so a missing competing phase is likelier than usual.", "Without spin–orbit coupling, the gap in r²SCAN of a halide of Tl or Pb is typically about 10% too narrow.", "With spin–orbit coupling a gap in r²SCAN is usually too narrow, so it needn't be nearer the real one than the gap without."], "values": {"r²SCAN_gap_without_the_coupling_eV": 4.69, "r²SCAN_gap_with_the_coupling_eV": 4.56, "valence_top_at": "X", "conduction_bottom_at": "L", "valence_spin_splitting_meV": 0, "valence_spin_splitting_coefficient_α_eV_Å": 0, "conduction_spin_splitting_meV": 0, "conduction_spin_splitting_coefficient_α_eV_Å": 0}, "structure": {"cell": {"a": 9.521}, "sites": [["Fr", "8c", 0.25, 0.25, 0.25], ["Tl", "4a", 0, 0, 0], ["In", "4b", 0.5, 0.5, 0.5], ["F", "24e", 0.2811, 0, 0]], "relaxed_in": "r²SCAN", "starting_structure": "a guess, made by putting other elements into another crystal's structure, with its cell estimated from like compounds, by learned potentials and a fit to DFT's volumes"}, "ground_state": {"method": "r²SCAN", "program": "dft", "energy_above_hull_meV_per_atom": 0, "magnetic_order": "none"}, "notes_on_the_results": {"notes": ["Without the coupling, neither edge is a threefold level that lies clear of the other bands, so no split-off energy is given."]}, "run_times": {"this_property": ["r²SCAN+SOC single point with band energies (10 atoms, 4×4×4 k-mesh, with a search for the band edges over many further k-points): 48 s on 16 vCPUs (Intel Xeon)."]}}